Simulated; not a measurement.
{"formula": "Y11Ni4Ge6", "space_group": "C2/m", "property": "relaxed structure and formation energy", "method": {"name": "r²SCAN", "program": "dft", "known_error": "On alloys and other crystals with few anions or none in our tests, it missed measured formation enthalpies by 0.05 eV per atom and volumes by 1.5% on average. Its competing phases and elements may have used any of our builds. Put on one zero, their energies agreed within 0.13 meV per atom in nine of ten, but about one magnetic run in fifty ended in another state."}, "notes": ["A learned potential took the relaxation's first steps, and DFT finished it. No distortion of lower symmetry was looked for, except any that an order of spins or orbitals brings, so the crystal may be unstable against one.", "The hull is built from a list of measured and predicted phases of these elements, in the same method. Most of those were relaxed by a learned potential and then loosely by DFT, which in a few left the potential's cell as it was.", "In our tests the cohesive energies of 22 transition metals missed by 0.4 eV per atom on average, and a compound carries its elements' errors in proportion.", "The states at the Fermi level are averaged over about 0.1 eV.", "A label such as Y1 counts that element's sites, in the structure's order.", "The formation energy is relative to hcp Y (ferromagnetic in r²SCAN, unlike the real metal; the moments lower that metal by about 40 meV per Y atom), ferromagnetic fcc Ni and diamond Ge.", "Our list of phases has no other structure of this formula, so none was compared."], "structure": {"cell": {"a": 17.553, "b": 4.177, "c": 13.446, "beta": 105.9}, "sites": [["Y", "2a", 0, 0, 0], ["Y", "4i", 0.0945, 0, 0.2853], ["Y", "4i", 0.1402, 0, 0.8498], ["Y", "4i", 0.215, 0, 0.6014], ["Y", "4i", 0.3396, 0, 0.9074], ["Y", "4i", 0.4512, 0, 0.3755], ["Ni", "4i", 0.0593, 0, 0.4761], ["Ni", "4i", 0.2483, 0, 0.0497], ["Ge", "4i", 0.2625, 0, 0.2365], ["Ge", "4i", 0.3693, 0, 0.5498], ["Ge", "4i", 0.489, 0, 0.1507]], "relaxed_in": "r²SCAN", "before_relaxation": {"source": "a guess, made by putting other elements into another crystal's structure, and relaxing or resizing it with learned potentials", "space_group": "C2/m", "cell": {"a": 17.571, "b": 4.188, "c": 13.483, "beta": 106.82}, "sites": [["Y", "2a", 0, 0, 0], ["Y", "4i", 0.0941, 0, 0.2844], ["Y", "4i", 0.1395, 0, 0.8488], ["Y", "4i", 0.2148, 0, 0.6009], ["Y", "4i", 0.3385, 0, 0.9065], ["Y", "4i", 0.4501, 0, 0.3751], ["Ni", "4i", 0.0581, 0, 0.4736], ["Ni", "4i", 0.2485, 0, 0.0492], ["Ge", "4i", 0.2646, 0, 0.2363], ["Ge", "4i", 0.3695, 0, 0.5509], ["Ge", "4i", 0.4877, 0, 0.1491]]}}, "values": {"formation_energy_eV_per_atom": -0.808, "energy_above_hull_meV_per_atom": 2, "cohesive_energy_eV_per_atom": 4.96, "band_gap_eV": 0.0, "states_at_fermi_level_per_eV_per_atom": 0.58, "unenhanced_sommerfeld_coefficient_mJ_per_K2_per_mol_of_atoms": 1.37, "density_g_per_cm3": 5.77, "volume_Å3_per_atom": 22.57, "magnetic_order": "none", "dimensions_of_bonding": 3, "is_polar": false, "nearest_neighbours_Å": {"Ni–Ni": 2.34, "Ni–Ge": 2.45, "Y–Ni": 2.75, "Y–Ge": 2.95}, "neighbours": {"Y1": "4 Ge at 2.95 Å and 6 Y (4 at 3.45 and 2 at 3.59 Å)", "Y2": "1 Ni at 2.80 Å, 5 Ge (2 at 2.99, 2 at 3.04 and 1 at 3.19 Å) and 5 Y (2 at 3.72, 1 at 3.74 and 2 at 3.75 Å)", "Y3": "3 Ni (1 at 2.83 and 2 at 2.93 Å), 4 Ge (2 at 3.08 and 2 at 3.12 Å) and 4 Y (1 at 3.37, 1 at 3.59 and 2 at 3.67 Å)", "Y4": "1 Ni at 2.79 Å, 5 Ge (3 at 2.97 and 2 at 3.01 Å) and 2 Y at 3.67 Å", "Y5": "3 Ni (2 at 2.75 and 1 at 2.81 Å), 4 Ge (2 at 3.07, 1 at 3.31 and 1 at 3.59 Å) and 3 Y (1 at 3.37 and 2 at 3.45 Å)", "Y6": "4 Ni (2 at 2.90 and 2 at 2.93 Å), 4 Ge at 3.03 to 3.33 Å and 7 Y (1 at 3.32, 4 at 3.67 and 2 at 3.72 Å)", "Ni1": "1 Ni at 2.34 Å, 2 Ge at 2.51 Å and 6 Y at 2.79 to 2.93 Å", "Ni2": "1 Ge at 2.45 Å, 2 Ni at 2.49 Å and 6 Y at 2.75 to 2.93 Å", "Ge1": "1 Ni at 2.45 Å and 8 Y at 2.97 to 3.33 Å", "Ge2": "2 Ni at 2.51 Å (113° apart) and 7 Y at 2.97 to 3.07 Å", "Ge3": "9 Y at 2.95 to 3.59 Å"}, "lowest_mixture_of_other_formulas": [{"formula": "Y3NiGe2", "space_group": "Pnma", "share_of_atoms": 0.643, "formation_energy_eV_per_atom": -0.888, "structure_is_from": "the Materials Project"}, {"formula": "Y5Ge3", "space_group": "P6_3/mcm", "share_of_atoms": 0.191, "formation_energy_eV_per_atom": -0.927, "structure_is_from": "the Materials Project"}, {"formula": "YNi", "space_group": "Pnma", "share_of_atoms": 0.167, "formation_energy_eV_per_atom": -0.374, "structure_is_from": "the Materials Project"}], "energy_above_that_mixture_meV_per_atom": 2}, "notes_on_the_results": {"notes": ["The relaxed crystal is itself among the listed phases, one built by analogy with a form of Ce₁₁Ni₄Ge₆.", "No lower state came from starting with parallel spins."]}, "run_times": {"relaxation_and_ground_state": ["The learned potential PET-OMat, first guess at the structure, which DFT may not use (21 atoms): 9 s on 4 vCPUs (AMD EPYC).", "r²SCAN single point (21 atoms, 24 k-points, spin-polarised): 1.8 min on 4 vCPUs (Intel Xeon).", "r²SCAN single point, 4 runs (21 atoms): from 17 s (80 k-points, light settings) to 47 s (225 k-points) on 16 vCPUs, summing to 2.0 min.", "r²SCAN relaxation (21 atoms, 96 k-points, 5 steps): 30 s on 16 vCPUs (AMD EPYC).", "r²SCAN single point with band energies (21 atoms, 120 k-points, bands at 139 k-points): 44 s on 16 vCPUs (Intel Xeon).", "Together these used 60 vCPU-minutes."]}}